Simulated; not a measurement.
{"formula": "Hf3Pt4", "space_group": "R-3", "property": "orbital make-up of the electronic states", "method": {"name": "r²SCAN, with Löwdin's projections of the states", "program": "our DFT code", "known_error": "In our tests on 61 crystals, our DFT code and VASP agreed within 0.05 eV on a centre and 1 point on a share nine times in ten, but another choice of orbitals often changes a share by 10 to 60% of itself, and typically moves a centre by 0.1 eV, or by 0.3 for an early metal's d and 0.7 for a metal's p."}, "notes": ["Our DFT code projects the states on free atoms' orbitals, made orthogonal by Löwdin's method, and our own script averages over energy, so counts and shares are approximate.", "A shell's centre is the mean energy of the middle 80% of its filled states, over all its element's atoms, and its marks are the means around their 10% and 90% points. Its count includes its share of the bonds, so a formally empty shell has one too.", "Energies are from the Fermi level, and states are counted down to −12 eV, or −17 for Hf 5d. A shell may have gaps between its marks, so its centre is a mean and needn't be a level. Weight in a distant band can pull a mark far out, and the centre too.", "Densities of states are of both spins, and are converged to about 5%, except beside narrow peaks and in dips. Those at the Fermi level are averaged over about 0.1 eV, so beside a steep edge they take in its tail.", "The rest of the states lies in shells that aren't named, such as most elements' outer s, or in no orbital, as between the atoms. Most metals' empty p shells aren't projected on, so their neighbours' counts and shares take in part of that weight.", "These states are calculated without spin–orbit coupling, which would split Hf 5d and Pt 5d."], "structure": {"cell": {"a": 12.465, "c": 5.544}, "sites": [["Hf", "18f", 0.0438, 0.2177, 0.2227], ["Pt", "3a", 0, 0, 0], ["Pt", "3b", 0, 0, 0.5], ["Pt", "18f", 0.0528, 0.2673, 0.7087]], "relaxed_in": "r²SCAN", "starting_structure": "a calculated one from the Materials Cloud three-dimensional crystals database, as copied in the data set Massive Atomic Diversity"}, "values": {"filled_shells": {"Hf 5d": {"electrons_per_atom": 2.9, "centre_eV": -3.36, "lower_mark_eV": -6.1, "upper_mark_eV": -0.4}, "Pt 5d": {"electrons_per_atom": 8.9, "centre_eV": -4.0, "lower_mark_eV": -5.7, "upper_mark_eV": -2.1}}, "states_at_the_fermi_level_per_eV_per_atom": 0.48, "mean_states_per_eV_per_atom_in_ranges_from_the_fermi_level": {"−1.5 to 0 eV": 0.5, "−0.3 to 0 eV": 0.53, "0 to 0.3 eV": 0.38, "0 to 1.5 eV": 0.61}, "shares_at_the_fermi_level_percent": {"Hf 5d": 53, "Pt 5d": 21, "the rest": 27}, "states_at_the_fermi_level_per_eV_per_atom_of_its_element": {"Hf 5d": 0.59, "Pt 5d": 0.17}}, "ground_state": {"method": "r²SCAN", "program": "our DFT code", "energy_above_hull_meV_per_atom": 31, "magnetic_order": "none"}, "notes_on_the_results": {"notes": ["Within 1.5 eV of the Fermi level the density of states, per eV and atom and averaged over about 0.1 eV, is highest (0.80) at the upper end of that range. Within 1.5 eV of the Fermi level it is lowest (0.34) at +0.20 eV."]}, "run_times": {"this_property": ["Our DFT code, r²SCAN single point with density of states (14 atoms, 7×7×7 k-mesh, 13×13×13 k-mesh for the density of states): 1.9 min on 16 vCPUs (AMD EPYC)."]}}